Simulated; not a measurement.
{"series": "Rh(hfac)(CO)2* → Rh(CF3C(O)CC(CF3)O)(CO)2* + H* (hfac is hexafluoroacetylacetonate, C5HO2F6), on the clean faces of conductors", "what_changes": "the face", "about": "These values are gathered from the members' own records, and the series may have further members that aren't given here. A pair of members is compared in the methods that have both. The methods disagree on it if two put it in opposite orders, each by more than any stated margin, and it's otherwise too close to tell if one is within that margin. Signs are counted likewise. A percentage is null where the mean size is within the margin. Agreement between methods doesn't show that they're right.", "quantities": [{"quantity": "the reaction's energy, in eV", "methods_and_checks": ["Plane-wave PAW DFT. rev-vdW-DF2 made the structures and vibrations, from starts that learned potentials proposed, and r²SCAN+rVV10, optB88-vdW and RPBE are single points on those structures. optB88-vdW is close kin to rev-vdW-DF2, so their agreement shows little, and RPBE has no dispersion, so it binds large fragments too weakly. A star marks what is adsorbed. Each fragment is alone in its cell on a clean face, where a film that grows is crowded and rough. Energies are electronic, with no zero-point energy unless they say so. Against 9 binding energies of H, O and small molecules on Ru, Rh and Ir, derived from measurements, the mean absolute error was 0.33 eV (29% of the mean size) in rev-vdW-DF2, 0.49 (43%) in r²SCAN+rVV10, 0.33 (29%) in optB88-vdW and 0.29 (25%) in RPBE. In rev-vdW-DF2, all of them were too strong. RPBE's error is mostly that of NH₃ and two alkanes, which it binds too weakly or not at all. In rev-vdW-DF2, 7 differences between them of over 0.2 eV (0.61 on average) were 25% off, and 100% had the right sign. So rev-vdW-DF2 missed our pass mark (0.2 eV and 25%, with differences under 50% off and 85% right in sign). Trends between faces are barely tested. No measured case had a halogen, a precursor or a large ligand, or was on Mo or a compound. In all 26 whole reactions that were checked against tabulated enthalpies (of metal halides, carbonyls and RuO₄), all four methods put the way from the gaseous precursor to the film too far uphill, by a mean 1.6 to 1.9 eV a molecule (47% to 57% of the mean size). Their spread doesn't show this error, and how it's shared among the steps is unknown."], "members": [{"member": "Rh(100)", "rev-vdW-DF2": 0.31, "r²SCAN+rVV10": 0.29, "optB88-vdW": 0.4, "RPBE": 0.28}, {"member": "Rh(111)", "rev-vdW-DF2": 0.29, "r²SCAN+rVV10": 0.29, "optB88-vdW": 0.41, "RPBE": 0.26}, {"member": "Rh(211)", "rev-vdW-DF2": -0.01, "r²SCAN+rVV10": 0.03, "optB88-vdW": 0.07, "RPBE": -0.14}], "agreement": {"margin": 0.05, "all methods but RPBE": {"on_each_member's_sign": {"agree": 2, "disagree": 0, "too_close_to_tell": 1}, "on_each_pair's_order": {"agree": 2, "disagree": 0, "too_close_to_tell": 1}}, "all methods": {"on_each_member's_sign": {"agree": 2, "disagree": 1}, "on_each_pair's_order": {"agree": 2, "disagree": 0, "too_close_to_tell": 1}}, "r²SCAN+rVV10 against rev-vdW-DF2": {"on_each_member's_sign": {"agree": 2, "disagree": 0, "too_close_to_tell": 1}, "on_each_pair's_order": {"agree": 2, "disagree": 0, "too_close_to_tell": 1}, "mean_difference": 0.00667, "mean_absolute_difference_as_percent_of_the_mean_size": 9.8, "mean_absolute_difference_in_changes_between_members_as_percent_of_their_mean_size": 18.8}, "optB88-vdW against rev-vdW-DF2": {"on_each_member's_sign": {"agree": 2, "disagree": 0, "too_close_to_tell": 1}, "on_each_pair's_order": {"agree": 2, "disagree": 0, "too_close_to_tell": 1}, "mean_difference": 0.0967, "mean_absolute_difference_as_percent_of_the_mean_size": 47.5, "mean_absolute_difference_in_changes_between_members_as_percent_of_their_mean_size": 12.5}, "RPBE against rev-vdW-DF2": {"on_each_member's_sign": {"agree": 2, "disagree": 0, "too_close_to_tell": 1}, "on_each_pair's_order": {"agree": 2, "disagree": 0, "too_close_to_tell": 1}, "mean_difference": -0.0633, "mean_absolute_difference_as_percent_of_the_mean_size": 31.1, "mean_absolute_difference_in_changes_between_members_as_percent_of_their_mean_size": 31.3}}}, {"quantity": "the barrier, as the rise from the reactants to the highest of them, the top and the products, in eV", "methods_and_checks": ["Plane-wave PAW DFT. rev-vdW-DF2 made the structures and vibrations, from starts that learned potentials proposed, and r²SCAN+rVV10, optB88-vdW and RPBE are single points on those structures. optB88-vdW is close kin to rev-vdW-DF2, so their agreement shows little, and RPBE has no dispersion, so it binds large fragments too weakly. A star marks what is adsorbed. Each fragment is alone in its cell on a clean face, where a film that grows is crowded and rough. Energies are electronic, with no zero-point energy unless they say so. Against 15 barriers of small molecules on Ru, Rh, Ir and NiAl, derived from measurements (three are those of functionals that match molecular beams, one of them RPBE), the mean absolute error was 0.41 eV (46% of the mean size) in rev-vdW-DF2, 0.50 (55%) in r²SCAN+rVV10, 0.35 (39%) in optB88-vdW and 0.16 (18%) in RPBE. On average rev-vdW-DF2 put the 7 from the gas 0.56 eV (77%) too low, the 5 splittings on the surface 0.29 eV (31%) too low and the 3 recombinations 0.28 eV (22%) too high. In rev-vdW-DF2, 29 differences between them of over 0.2 eV (0.87 on average) were 58% off, and 86% had the right sign. So rev-vdW-DF2 missed our pass mark (0.2 eV and 25%, with differences under 50% off and 85% right in sign). RPBE met it. Trends between faces are barely tested. No measured case had a halogen, a precursor or a large ligand, or was on Mo or a silicide. In all 26 whole reactions that were checked against tabulated enthalpies (of metal halides, carbonyls and RuO₄), all four methods put the way from the gaseous precursor to the film too far uphill, by a mean 1.6 to 1.9 eV a molecule (47% to 57% of the mean size). Their spread doesn't show this error, and how it's shared among the steps is unknown."], "members": [{"member": "Rh(100)", "rev-vdW-DF2": 1.14, "r²SCAN+rVV10": 1.2, "optB88-vdW": 1.23, "RPBE": 1.21}, {"member": "Rh(111)", "rev-vdW-DF2": 1.36, "r²SCAN+rVV10": 1.48, "optB88-vdW": 1.49, "RPBE": 1.28}, {"member": "Rh(211)", "rev-vdW-DF2": 1.41, "r²SCAN+rVV10": 1.39, "optB88-vdW": 1.52, "RPBE": 1.71}], "agreement": {"margin": 0.05, "all methods but RPBE": {"on_each_member's_sign": {"agree": 3, "disagree": 0}, "on_each_pair's_order": {"agree": 2, "disagree": 0, "too_close_to_tell": 1}}, "all methods": {"on_each_member's_sign": {"agree": 3, "disagree": 0}, "on_each_pair's_order": {"agree": 2, "disagree": 1}}, "r²SCAN+rVV10 against rev-vdW-DF2": {"on_each_member's_sign": {"agree": 3, "disagree": 0}, "on_each_pair's_order": {"agree": 2, "disagree": 0, "too_close_to_tell": 1}, "mean_difference": 0.0533, "mean_absolute_difference_as_percent_of_the_mean_size": 5.1, "mean_absolute_difference_in_changes_between_members_as_percent_of_their_mean_size": 51.9}, "optB88-vdW against rev-vdW-DF2": {"on_each_member's_sign": {"agree": 3, "disagree": 0}, "on_each_pair's_order": {"agree": 2, "disagree": 0, "too_close_to_tell": 1}, "mean_difference": 0.11, "mean_absolute_difference_as_percent_of_the_mean_size": 8.4, "mean_absolute_difference_in_changes_between_members_as_percent_of_their_mean_size": 14.8}, "RPBE against rev-vdW-DF2": {"on_each_member's_sign": {"agree": 3, "disagree": 0}, "on_each_pair's_order": {"agree": 2, "disagree": 0, "too_close_to_tell": 1}, "mean_difference": 0.0967, "mean_absolute_difference_as_percent_of_the_mean_size": 11.5, "mean_absolute_difference_in_changes_between_members_as_percent_of_their_mean_size": 140.7}}}]}